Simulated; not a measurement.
{"material": "Ti₅Si₃ on ZnSe(001)", "family": "semiconductors under one contact", "design": {"semiconductor": "ZnSe", "face": "(001)", "contact": "Ti5Si3"}, "name": "Ti₅Si₃ on ZnSe(001)", "semiconductor": "ZnSe", "semiconductor_face": "(001)", "contact": "Ti5Si3", "contact_structure": "Mn₅Si₃ type", "contact_space_group": "P6_3/mcm", "spin": "none, so any magnetic order is left out", "terminating_element": null, "segregated_element": null, "method": "Periodic cells of alternating semiconductor and contact, each with two interfaces and its own orientation of the contact, which takes the strain. The learned potential PET-MAD chose each cell's endings and arrangement. Our DFT code then relaxed all but the semiconductor's middle in r²SCAN (PAW, 480 eV). A barrier joins r²SCAN's Fermi level to the bulk's HSE06 band edges through the electrostatic potential in that middle, with spin–orbit coupling in the valence edge. It and the interface energy are means of the cell's two interfaces. The interface energy is against the bulk semiconductor and the strained contact, whose strain energy is the learned potential's, at the chemical potentials given, which are in the middle of any range that is left free, and against the pure element for any added atoms. That with no reservoir has each cell at the potentials that favour it least, of those that the two crystals allow. A relaxation has settled once its forces are under 0.12 eV/Å and the next step promises under 0.03 eV, or once they are under 0.35 eV/Å and two steps have gained under 0.03 eV.", "check_against_measurements": {"summary": "The calculated electron barriers were compared with 84 published values, for cleanly laid metals and a few silicides on 16 semiconductors, and their difference between two semiconductors under one contact was 0.42 eV off (root mean square), or 0.38 eV without two partly finished cases. Diamond, SiC, GaN and ZnO were then set aside, as their barriers had been 0.6 to 1.2 eV off in separate checks of changing the contact, and on the other eleven it was 0.30 eV off, against 0.58 eV for predicting none, with barriers that were 0.16 eV too low on average, and nearly 0.4 eV on ZnS, ZnTe and CdTe. The difference between two contacts on one III–V crystal was worse than predicting none, and so was that between two nitrides or other such compounds on Si or Ge. On Ge, counting a later comparison, six of the seven contacts that were calculated under 0.35 eV measure 0.49 to 0.60. The ordered alloys, InAs, GaSb, AlSb, AlP, BP, BAs, BeTe, CdSe, the polar faces of CdS, compound contacts on any of these but Si and Ge, hole barriers, interface energies and the effect of changing the face are unchecked.", "properties": {"electron barrier": {"bar": "missed, with an error in a change of 0.42 eV, against a bar of 0.40 and 1.50 for predicting no change, once two partly finished cases are counted", "least_change_taken_as_resolved": "0.45 eV"}}, "failed": {"a barrier's change between two contacts on one III–V crystal": "an error in a change of 0.22 eV, against a bar of 0.40 and 0.17 for predicting no change", "a barrier's change between two nitrides or other such compounds on Si or Ge": "an error in a change of 0.36 eV, against a bar of 0.40 and 0.26 for predicting no change"}}, "notes": ["with one cell, the barrier is that of the arrangement found, and another search could give a different one", "every interface is clean and at 0 K; the search lets the outer 3 to 4 Å of each crystal mix, which for a reactive metal can take up most or all of the contact, as that may be only 11 Å thick", "the search is short and can miss the lowest arrangement, and the barriers have no image lowering or band bending", "the k-mesh is shifted to leave out the zone's centre, so states at a band's very edge aren't sampled; a negative barrier means that the Fermi level lies in the band, and its size is rough", "VASP supplied the band edges' small steps from the k-mesh to the true extrema, and the spin–orbit shift"], "caution": "Some of these results are doubtful; see the notes after them.", "electron_barrier_eV": 1.05, "hole_barrier_eV": 1.24, "hse06_band_gap_eV": 2.29, "interface_energy_J_per_m2": 0.39, "interface_energy_with_no_reservoir_J_per_m2": 1.53, "values_are": "means over the cells", "cells_without_a_result": 0, "barrier_standard_error_eV": 0.37, "barrier_standard_error_is": "from the difference between a cell's two interfaces", "chemical_potentials_against_the_elements_eV": {"Zn": -0.85, "Se": -0.85, "Ti": -0.65, "Si": -1.08}, "cells": [{"contact_face": "(11-21)", "contact_strains_percent": [0.2, -1.7], "area_angstrom2": 80.3, "formula": "Se47Si24Ti47Zn39", "electron_barrier_eV": 1.05, "hole_barrier_eV": 1.24, "interface_energy_J_per_m2": 0.39, "rough_electron_barriers_at_the_semiconductors_upper_and_lower_faces_from_the_field_in_its_middle_eV": [1.42, 0.68], "k_mesh": [4, 4, 1], "largest_force_eV_per_angstrom": 0.101, "relaxation_settled": true, "thickest_mixed_layer_angstrom": 0.0, "contact_atoms": 71, "contact_atoms_over_3.6_angstrom_from_the_semiconductors": 38, "structure_from_the_learned_potential": {"lattice_angstrom": [[4.007, 8.015, 0.0], [-8.015, 4.007, 0.0], [2.896, 0.38, 38.286]], "species": ["Ti", "Ti", "Ti", "Ti", "Ti", "Ti", "Ti", "Si", "Si", "Si", "Ti", "Si", "Ti", "Si", "Si", "Ti", "Ti", "Ti", "Ti", "Ti", "Ti", "Ti", "Ti", "Se", "Se", "Se", "Se", "Se", "Zn", "Se", "Zn", "Zn", "Zn", "Zn", "Se", "Se", "Se", "Se", "Se", "Zn", "Zn", "Zn", "Zn", "Zn", "Se", "Se", "Se", "Se", "Se", "Zn", "Zn", "Zn", "Zn", "Zn", "Se", "Se", "Se", "Se", "Se", "Zn", "Zn", "Zn", "Zn", "Zn", "Se", "Se", "Se", "Se", "Se", "Zn", "Zn", "Zn", "Zn", "Zn", "Se", "Se", "Se", "Se", "Se", "Zn", "Zn", "Zn", "Zn", "Zn", "Se", "Se", "Se", "Se", "Se", "Zn", "Zn", "Zn", "Zn", "Zn", "Se", "Se", "Se", "Se", "Se", "Zn", "Zn", "Zn", "Zn", "Se", "Se", "Se", "Se", "Se", "Se", "Ti", "Ti", "Ti", "Ti", "Ti", "Ti", "Ti", "Si", "Si", "Si", "Ti", "Ti", "Si", "Si", "Si", "Ti", "Ti", "Ti", "Ti", "Ti", "Ti", "Ti", "Ti", "Si", "Si", "Si", "Ti", "Ti", "Si", "Si", "Si", "Ti", "Ti", "Ti", "Ti", "Ti", "Ti", "Ti", "Ti", "Si", "Si", "Si", "Ti", "Ti", "Si", "Si", "Si", "Ti"], "cartesian_positions_angstrom": [[1.715, 7.894, -16.106], [-7.357, 4.863, -16.095], [-0.317, 5.544, -16.068], [-4.336, 4.202, -16.055], [-5.306, 8.902, -16.054], [-2.352, 9.866, -16.024], [-2.98, 6.875, -15.188], [-5.447, 6.317, -14.969], [-0.661, 7.897, -14.923], [-2.161, 4.339, -14.677], [0.362, 3.589, -14.553], [-1.198, 1.506, -14.508], [-3.712, 2.249, -14.469], [1.437, 6.031, -14.232], [-6.017, 3.541, -14.22], [-4.384, 11.05, -13.61], [-1.983, 9.109, -13.089], [-5.094, 8.019, -13.12], [-0.865, 5.85, -13.079], [-4.123, 4.81, -13.016], [-6.941, 5.588, -12.981], [1.012, 8.213, -12.935], [-1.656, 3.029, -12.515], [-2.977, 6.886, -12.277], [0.628, 3.914, -11.956], [-4.026, 2.392, -11.762], [-0.873, 0.812, -11.533], [-4.021, 9.754, -11.434], [-6.197, 3.704, -11.126], [0.236, 6.867, -10.95], [-5.764, 6.084, -10.362], [-1.762, 6.261, -9.695], [2.152, 6.033, -9.669], [-2.101, 1.885, -9.624], [-6.021, 4.066, -8.634], [-1.984, 4.076, -8.623], [-5.955, 7.9, -8.592], [-2.075, 8.256, -8.526], [1.991, 7.994, -8.219], [-4.062, 4.016, -7.159], [0.064, 3.978, -7.129], [-3.967, 7.985, -7.077], [-7.888, 4.019, -7.039], [-0.189, 8.01, -7.018], [-0.002, 10.059, -5.69], [-4.01, 5.98, -5.69], [-4.007, 10.009, -5.67], [0.014, 2.028, -5.675], [-0.012, 5.965, -5.693], [2.004, 6.011, -4.25], [-2.004, 2.004, -4.25], [-2.004, 6.011, -4.25], [-2.004, 10.018, -4.25], [-6.011, 6.011, -4.25], [2.004, 8.014, -2.834], [-2.004, 4.007, -2.834], [-2.004, 8.014, -2.834], [-6.011, 4.007, -2.834], [-6.011, 8.014, -2.834], [-4.007, 8.014, -1.417], [0.0, 0.0, -1.417], [0.0, 4.007, -1.417], [0.0, 8.014, -1.417], [-4.007, 4.007, -1.417], [-4.007, 10.018, 0.0], [0.0, 2.004, 0.0], [0.0, 6.011, 0.0], [0.0, 10.018, 0.0], [-4.007, 6.011, 0.0], [-2.004, 6.011, 1.417], [-2.004, 10.018, 1.417], [-6.011, 6.011, 1.417], [2.004, 6.011, 1.417], [-2.004, 2.004, 1.417], [-2.004, 8.014, 2.834], [-6.011, 4.007, 2.834], [-6.011, 8.014, 2.834], [2.004, 8.014, 2.834], [-2.004, 4.007, 2.834], [0.0, 4.007, 4.25], [0.0, 8.014, 4.25], [-4.007, 4.007, 4.25], [-4.007, 8.014, 4.25], [0.0, 0.0, 4.25], [-0.027, 6.004, 5.656], [-0.013, 10.024, 5.654], [-4.039, 6.009, 5.631], [-3.957, 10.016, 5.684], [-0.014, 2.004, 5.701], [2.017, 5.871, 7.016], [-2.08, 5.899, 7.063], [-2.061, 2.145, 7.092], [-5.99, 6.066, 7.131], [-1.944, 10.113, 7.144], [1.892, 7.998, 8.366], [-1.965, 7.931, 8.465], [-1.862, 4.032, 8.574], [1.893, 4.026, 8.575], [-5.774, 4.084, 8.583], [-4.042, 8.182, 9.649], [0.035, 7.226, 9.715], [0.046, -0.093, 9.254], [-2.863, 4.369, 10.735], [-4.049, 10.402, 11.137], [0.381, 5.525, 11.573], [-0.458, 8.495, 11.741], [-0.847, 2.095, 12.079], [-4.532, 7.364, 12.068], [-5.377, 3.156, 12.678], [2.468, 5.741, 13.022], [-1.349, 4.459, 13.055], [-2.582, 8.952, 13.06], [-7.604, 4.089, 13.168], [-3.153, 2.001, 13.229], [-4.157, 5.139, 13.211], [-0.034, 7.048, 13.779], [-2.364, 6.468, 14.343], [2.211, 7.936, 14.366], [0.79, 4.529, 14.608], [-0.666, 2.399, 14.679], [-4.753, 7.737, 14.645], [-6.216, 5.576, 14.8], [-3.775, 10.092, 15.039], [-2.862, 3.687, 15.107], [-5.371, 3.044, 15.385], [-2.043, 8.152, 16.15], [0.944, 9.113, 16.178], [-4.045, 5.773, 16.168], [-0.049, 0.421, 16.182], [-1.003, 5.153, 16.259], [1.893, 6.101, 16.261], [1.29, 3.102, 16.878], [-4.451, 8.128, 17.235], [-1.142, 2.556, 17.252], [-5.871, 4.548, 17.564], [-3.375, 3.811, 17.696], [-3.412, 10.466, 17.665], [-0.917, 9.733, 17.791], [-2.363, 6.177, 18.14], [2.374, 7.739, 18.154], [-0.072, 7.193, 18.487], [2.239, 5.162, 19.192], [-0.713, 4.183, 19.204], [-2.753, 8.524, 19.202], [-2.732, 1.846, 19.215], [0.289, 1.2, 19.216], [-4.779, 6.182, 19.208], [-5.414, 3.179, 19.942], [-3.131, 4.203, 20.273], [-3.853, 10.651, 20.259], [-0.558, 8.644, 20.63], [1.93, 7.906, 20.743], [-2.105, 6.555, 20.726], [0.383, 5.817, 20.839], [-1.044, 2.229, 21.177], [-4.334, 7.816, 21.144], [1.242, 3.249, 21.476]]}, "structure_relaxed_in_r2scan": {"lattice_angstrom": [[4.007, 8.015, 0.0], [-8.015, 4.007, 0.0], [2.877, 0.42, 38.29]], "species": ["Ti", "Ti", "Ti", "Ti", "Ti", "Ti", "Ti", "Si", "Si", "Si", "Ti", "Si", "Ti", "Si", "Si", "Ti", "Ti", "Ti", "Ti", "Ti", "Ti", "Ti", "Ti", "Se", "Se", "Se", "Se", "Se", "Zn", "Se", "Zn", "Zn", "Zn", "Zn", "Se", "Se", "Se", "Se", "Se", "Zn", "Zn", "Zn", "Zn", "Zn", "Se", "Se", "Se", "Se", "Se", "Zn", "Zn", "Zn", "Zn", "Zn", "Se", "Se", "Se", "Se", "Se", "Zn", "Zn", "Zn", "Zn", "Zn", "Se", "Se", "Se", "Se", "Se", "Zn", "Zn", "Zn", "Zn", "Zn", "Se", "Se", "Se", "Se", "Se", "Zn", "Zn", "Zn", "Zn", "Zn", "Se", "Se", "Se", "Se", "Se", "Zn", "Zn", "Zn", "Zn", "Zn", "Se", "Se", "Se", "Se", "Se", "Zn", "Zn", "Zn", "Zn", "Se", "Se", "Se", "Se", "Se", "Se", "Ti", "Ti", "Ti", "Ti", "Ti", "Ti", "Ti", "Si", "Si", "Si", "Ti", "Ti", "Si", "Si", "Si", "Ti", "Ti", "Ti", "Ti", "Ti", "Ti", "Ti", "Ti", "Si", "Si", "Si", "Ti", "Ti", "Si", "Si", "Si", "Ti", "Ti", "Ti", "Ti", "Ti", "Ti", "Ti", "Ti", "Si", "Si", "Si", "Ti", "Ti", "Si", "Si", "Si", "Ti"], "cartesian_positions_angstrom": [[1.723, 7.902, -16.138], [-7.338, 4.878, -16.119], [-0.322, 5.534, -16.083], [-4.313, 4.196, -16.063], [-5.3, 8.877, -16.069], [-2.337, 9.859, -16.036], [-2.976, 6.891, -15.246], [-5.442, 6.306, -14.969], [-0.636, 7.89, -14.939], [-2.141, 4.311, -14.672], [0.367, 3.594, -14.531], [-1.184, 1.497, -14.518], [-3.691, 2.243, -14.472], [1.431, 6.057, -14.284], [-6.007, 3.564, -14.24], [-4.388, 11.08, -13.608], [-1.968, 9.126, -13.123], [-5.123, 8.074, -13.157], [-0.826, 5.842, -13.064], [-4.118, 4.798, -13.005], [-6.928, 5.592, -12.97], [1.015, 8.218, -12.953], [-1.662, 3.015, -12.498], [-2.978, 6.928, -12.466], [0.619, 3.885, -11.901], [-4.016, 2.406, -11.739], [-0.861, 0.781, -11.509], [-3.998, 9.715, -11.411], [-6.203, 3.678, -11.202], [0.192, 6.892, -10.939], [-5.812, 6.062, -10.323], [-1.694, 6.223, -9.592], [2.131, 6.052, -9.703], [-2.098, 1.9, -9.664], [-6.033, 4.068, -8.644], [-1.991, 4.057, -8.572], [-5.952, 7.919, -8.583], [-2.081, 8.254, -8.5], [1.985, 8.014, -8.213], [-4.089, 4.021, -7.154], [0.069, 3.975, -7.117], [-3.98, 7.988, -7.062], [-7.884, 4.021, -7.046], [-0.189, 8.014, -7.007], [-0.008, 10.062, -5.677], [-4.013, 5.981, -5.678], [-4.008, 10.015, -5.66], [0.016, 2.022, -5.662], [-0.01, 5.968, -5.68], [2.004, 6.011, -4.25], [-2.004, 2.004, -4.25], [-2.004, 6.011, -4.25], [-2.004, 10.018, -4.25], [-6.011, 6.011, -4.25], [2.004, 8.014, -2.834], [-2.004, 4.007, -2.834], [-2.004, 8.014, -2.834], [-6.011, 4.007, -2.834], [-6.011, 8.014, -2.834], [-4.007, 8.014, -1.417], [0.0, 0.0, -1.417], [0.0, 4.007, -1.417], [0.0, 8.014, -1.417], [-4.007, 4.007, -1.417], [-4.007, 10.018, 0.0], [0.0, 2.004, 0.0], [0.0, 6.011, 0.0], [0.0, 10.018, 0.0], [-4.007, 6.011, 0.0], [-2.004, 6.011, 1.417], [-2.004, 10.018, 1.417], [-6.011, 6.011, 1.417], [2.004, 6.011, 1.417], [-2.004, 2.004, 1.417], [-2.004, 8.014, 2.834], [-6.011, 4.007, 2.834], [-6.011, 8.014, 2.834], [2.004, 8.014, 2.834], [-2.004, 4.007, 2.834], [0.0, 4.007, 4.25], [0.0, 8.014, 4.25], [-4.007, 4.007, 4.25], [-4.007, 8.014, 4.25], [0.0, 0.0, 4.25], [-0.029, 6.005, 5.65], [-0.009, 10.027, 5.648], [-4.037, 6.009, 5.628], [-3.954, 10.017, 5.676], [-0.014, 2.006, 5.692], [2.016, 5.87, 7.01], [-2.08, 5.896, 7.067], [-2.057, 2.15, 7.098], [-5.994, 6.057, 7.128], [-1.945, 10.123, 7.14], [1.902, 8.003, 8.363], [-1.976, 7.946, 8.458], [-1.856, 4.038, 8.583], [1.887, 4.02, 8.552], [-5.762, 4.083, 8.585], [-4.051, 8.206, 9.654], [0.027, 7.22, 9.693], [0.053, -0.088, 9.278], [-2.892, 4.388, 10.73], [-4.018, 10.392, 11.154], [0.378, 5.501, 11.462], [-0.463, 8.463, 11.754], [-0.828, 2.093, 12.065], [-4.529, 7.352, 12.034], [-5.359, 3.098, 12.765], [2.421, 5.714, 13.01], [-1.319, 4.449, 13.045], [-2.587, 8.9, 13.088], [-7.602, 4.069, 13.18], [-3.121, 1.967, 13.221], [-4.138, 5.13, 13.204], [-0.008, 6.978, 13.744], [-2.351, 6.442, 14.354], [2.225, 7.912, 14.379], [0.806, 4.498, 14.631], [-0.675, 2.376, 14.673], [-4.73, 7.727, 14.627], [-6.215, 5.583, 14.807], [-3.774, 10.1, 15.032], [-2.874, 3.68, 15.091], [-5.379, 3.053, 15.404], [-2.037, 8.156, 16.146], [0.943, 9.119, 16.178], [-4.036, 5.771, 16.162], [-0.045, 0.417, 16.175], [-1.006, 5.122, 16.268], [1.906, 6.083, 16.273], [1.283, 3.111, 16.892], [-4.453, 8.129, 17.243], [-1.144, 2.562, 17.258], [-5.873, 4.567, 17.563], [-3.381, 3.82, 17.698], [-3.413, 10.476, 17.667], [-0.918, 9.738, 17.774], [-2.362, 6.182, 18.136], [2.375, 7.742, 18.152], [-0.083, 7.224, 18.477], [2.247, 5.173, 19.196], [-0.724, 4.186, 19.206], [-2.76, 8.54, 19.201], [-2.734, 1.863, 19.214], [0.277, 1.211, 19.209], [-4.77, 6.198, 19.205], [-5.412, 3.178, 19.918], [-3.14, 4.219, 20.278], [-3.856, 10.674, 20.255], [-0.56, 8.661, 20.637], [1.926, 7.931, 20.735], [-2.116, 6.577, 20.721], [0.374, 5.841, 20.818], [-1.047, 2.251, 21.174], [-4.343, 7.83, 21.154], [1.232, 3.285, 21.469]]}}], "notes_on_the_results": {"notes": ["in cell 1 the two interfaces together are rich in the semiconductor's anions, as the search could choose among a face's endings and add atoms; a real contact with fewer to draw on could have another barrier", "the search could add or remove atoms at the chemical potentials given, as if from a reservoir, and the interface energy includes what that gained; had the two crystals been their only source, with pure elements left over, the same cells would give 1.53 J/m², or less if those elements reacted in turn", "the calculated gap is 0.2 to 0.4 eV narrower than the measured one"]}, "run_times": ["structure search with the learned potential PET-MAD (157 atoms): 848 s on 16 vCPUs (AMD EPYC).", "r²SCAN relaxation in our DFT code (157 atoms): 491 s on 16 vCPUs (Intel Xeon).", "r²SCAN single point in our DFT code (157 atoms): 397 s on 60 vCPUs (Intel Xeon)."]}